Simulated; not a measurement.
{"subject": "A step of wet etching: the Si–N bond of SiF₃–N(SiH₃)₂, attacked in water by HF with HCl, with 3 further water molecules", "context": "The cluster is a free molecule that stands for one site of silicon nitride, with no lattice to hold it. The etchant is met in HF–HCl cleans. Clusters and etchants are crossed systematically, so this needn't be a workable etch, and one step's rate isn't a film's etch rate.", "cluster_smiles": "F[Si:1](F)(F)[N:2]([SiH3])[SiH3]", "etchant_smiles": "[FH:3].Cl", "numbered_atoms": "1 is the centre, 2 leaves it, and 3 or an atom like it attacks. Protons on N, O, S and halogens are free to move, so the names are of the starting forms.", "total_charge": 0, "method": {"search": "A learned potential (OrbMol-v2), with a correction for the solvent that we fitted to DFT, searched at random for the complexes, intermediates and saddles, with protons passing directly or by way of the other molecules. It kept only paths on which the named etchant breaks the named bond, though a water may bind the centre too, and which leave the cluster's other bonds whole. So an attack by another of the molecules, on another bond or on a capping group may be faster. Most of that search ran on a quicker network that we taught to copy the potential, which then refined the lowest. All structures are closed shells, so no path by way of radicals, or of the solid's own electrons and holes, was searched.", "structures_and_vibrations": "B3LYP-D4 in PySCF, in a C-PCM continuum of water with SMD's radii (but at least 2 Å for metals), then converged the lowest candidates, followed each saddle downhill to both its ends by relaxations in short steps, and gave the vibrations, by differences of its forces. Its basis is def2-SVP on H to F, and def2-TZVP on heavier atoms without the main groups' f functions, with diffuse functions on N, chalcogens and halogens. Every structure, vibration and energy here is from DFT or beyond. ", "energies": "Final energies are single points by PySCF, in the def2-TZVPD basis with density fitting, in SMD's continuum of water at 25 °C, with SMD18's radii for Br and I and at least 2 Å for each metal. Elements past Kr have def2's scalar-relativistic core potentials, and there is no other relativity, no spin–orbit coupling and no counterpoise correction. The second continuum is C-PCM, with 1.2 times the van der Waals radii (1.32 Å for H, and at least 2.4 Å for metals) and no surface tensions. The values in a vacuum are on the same structures. There most ions with two or more negative charges don't bind their last electrons, which only the basis holds in. CCSD(T) is a composite estimate of its basis limit in a vacuum, with ωB97M-V's solvation energy added: Hartree–Fock in quadruple zeta, MP2's correlation extrapolated from triple and quadruple zeta (both by PySCF), and Psi4's DLPNO-CCSD(T) less its local MP2 in triple zeta, with its normal cut-offs, but for a tight one on pairs and looser ones on triples. The bases are jun-cc-pV(n+d)Z for H, B to F and Al to Cl, cc-pwCVnZ for the d block, and aug-cc-pwCVnZ less its highest diffuse shell for the heavier p block, with core potentials from Cu on. The d block's outer cores and the heavier p block's d shells are correlated, and other cores are frozen. On 14 small reactions of ours, the local approximation was 0.014 eV (0.6% of their mean size) from canonical CCSD(T) on average, and at most 0.04 eV (3%), and bound every complex a little too weakly.", "charges_and_bond_orders": "Charges, Wiberg's bond orders (both in intrinsic atomic orbitals) and frontier levels are ωB97M-V's in SMD. Atoms are numbered by their lines in that point's own structure, and angles are in degrees.", "free_energies": "A free energy adds to each method's energy the zero-point and thermal terms of a rigid rotor and harmonic oscillator, with Grimme's free-rotor entropy for soft modes, at 1 mol/L. Each state is the lowest arrangement that was found for it, with no symmetry number or entropy of conformers, so values are for one bond. Changes of conformer and of hydrogen bonds, the moves of protons away from an intermediate's centre or within the reactants' and products' complexes, and a metal's uptake of water are all taken to be fast.", "barriers_and_rates": "The barrier is the largest rise in free energy along the path, from the separate reactants, their complex, or any intermediate that is reached before that rise's top. B3LYP-D4, with estimated thermal terms, judges which minima off the path are so reached. But where such a minimum seemed deep enough to raise the barrier, and its way in lay within about 30 kJ/mol of that top, ωB97M-V at 25 °C settles it for all methods. Every method's barrier is along the path that is lowest by ωB97M-V, which needn't be its own lowest. Rates are Eyring's, with no tunnelling or recrossing. The continuum is that of pure water at 25 °C at every temperature, which is a rough stand-in for a hot or concentrated bath, and its own entropy is counted in the energy. Bringing molecules together costs a gas's entropy here, so a barrier from the separate reactants probably grows too fast with temperature, by roughly 15 kJ/mol in 100 K, and these rates give no reliable activation energy."}, "known_errors": "These calculations missed their check against measurements, in every method. On 31 measured rates of molecules in water, ωB97M-V's barriers are 13 kJ/mol (17%) off on average, which is over a hundredfold in rate. It orders 49 of 53 clearly different pairs of molecules' rates rightly, but its differences are about as far off as the measured ones are large. Against 19 etch rates of Si, Ge and their compounds, each taken as one site's barrier, it's 27 kJ/mol (30%) off, and orders only 16 of 21 clear pairs rightly, so it doesn't predict selectivities. Its 22 activation energies are 30 kJ/mol (51%) too low on average. No molecule tested an oxidation, fluoride's attack on Si, or any bond of Si or Ge but Si–O, and nothing tested HfO₂, ZrO₂, a low-k film or any III–V compound but AlN. For Si–N bonds, ωB97M-V's barriers are 38 kJ/mol (40%) too low on average against six etch rates of silicon nitride, and they wrongly make it faster than silica in dilute HF. In our own tests, three new searches in place of the one, with an earlier and less thorough way of following them up, moved 102 barriers by 4 kJ/mol (6%) on average, 13 of them by over 10, and by at most 26. Converging and vibrating the structures again in a triple-zeta basis on every atom moved 21 smaller cases' barriers by 1.2 kJ/mol (1.4%) on average, and by at most 4. The forces leave out the grid's response. Adding it, on a finer grid, moved 34 structures' free energies by 0.3 kJ/mol on average (0.4% of a typical barrier), and by at most 3.", "separate_reactants": {"about": "The zero of every level is the cluster alone at 1 mol/L, and the etchant together with its waters at 1 mol/L, each in the continuum. That leaves out the coming together of Cl⁻, H₃O⁺ and HF from a dilute bath, whose free energy is +45 kJ/mol by ωB97M-V at 1 mol/L, from three waters round each.", "cluster": {"centre": "Si2", "centre's_charge": 2.08, "centre's_neighbours": [{"atoms": "Si2–N5", "group": "N(Si)(Si), which leaves", "length_ang": 1.675, "bond_order": 0.83, "charge": -1.36, "hydrogen_bonds_accepted": 0}, {"atoms": "Si2–F1", "group": "F", "length_ang": 1.591, "bond_order": 0.66, "charge": -0.56, "hydrogen_bonds_accepted": 0, "angle_from_the_leaving_atom": 114}, {"atoms": "Si2–F3", "group": "F", "length_ang": 1.592, "bond_order": 0.65, "charge": -0.56, "hydrogen_bonds_accepted": 0, "angle_from_the_leaving_atom": 110}, {"atoms": "Si2–F4", "group": "F", "length_ang": 1.592, "bond_order": 0.66, "charge": -0.56, "hydrogen_bonds_accepted": 0, "angle_from_the_leaving_atom": 114}], "highest_filled_eV": -10.519, "lowest_empty_eV": 0.73}, "etchant_with_its_waters": {"molecules": "Cl⁻ + HF + H₃O⁺ + 2 H₂O", "highest_filled_eV": -9.801, "imaginary_modes_counted_as_real_per_cm": ["38i"]}}, "mechanism": "associative: the centre takes a new group, and the bond breaks afterwards", "lowest_path_found": [{"point": "the reactants' complex", "molecules": "Si₃H₆NF₃ + HF + Cl⁻ + H₃O⁺ + 2 H₂O", "free_energy_at_25_C_kJ_per_mol": {"ωB97M-V": 29.5, "PBE0-D3(BJ)": 36.0, "r²SCAN-D4": 30.2, "LC-ωPBE-D3(BJ)": 34.5, "ωB97M-V in C-PCM": 35.7}, "energy_without_thermal_terms_by_ωB97M-V_kJ_per_mol": -30.7, "centre": "Si2", "centre's_charge": 2.05, "centre's_neighbours": [{"atoms": "Si2–N5", "group": "N(Si)(Si), which leaves", "length_ang": 1.677, "bond_order": 0.83, "charge": -1.35, "hydrogen_bonds_accepted": 0}, {"atoms": "Si2–F1", "group": "F", "length_ang": 1.592, "bond_order": 0.65, "charge": -0.56, "hydrogen_bonds_accepted": 0, "angle_from_the_leaving_atom": 116}, {"atoms": "Si2–F3", "group": "F", "length_ang": 1.588, "bond_order": 0.66, "charge": -0.56, "hydrogen_bonds_accepted": 0, "angle_from_the_leaving_atom": 114}, {"atoms": "Si2–F4", "group": "F", "length_ang": 1.599, "bond_order": 0.64, "charge": -0.57, "hydrogen_bonds_accepted": 0, "angle_from_the_leaving_atom": 110}]}, {"point": "saddle 1", "what": "Between the two ends of its descents, Si2–F8 forms.", "unstable_mode_per_cm": "121i", "that_mode_mostly_changes": ["Si2–F8"], "free_energy_at_25_C_kJ_per_mol": {"ωB97M-V": 40.2, "PBE0-D3(BJ)": 49.0, "r²SCAN-D4": 41.0, "LC-ωPBE-D3(BJ)": 45.9, "ωB97M-V in C-PCM": 54.0}, "energy_without_thermal_terms_by_ωB97M-V_kJ_per_mol": -30.0, "centre": "Si2", "centre's_charge": 2.02, "centre's_neighbours": [{"atoms": "Si2–N5", "group": "N(Si)(Si), which leaves", "length_ang": 1.686, "bond_order": 0.81, "charge": -1.35, "hydrogen_bonds_accepted": 0}, {"atoms": "Si2–F1", "group": "F", "length_ang": 1.599, "bond_order": 0.64, "charge": -0.57, "hydrogen_bonds_accepted": 0, "angle_from_the_leaving_atom": 120}, {"atoms": "Si2–F3", "group": "F", "length_ang": 1.595, "bond_order": 0.65, "charge": -0.57, "hydrogen_bonds_accepted": 0, "angle_from_the_leaving_atom": 118}, {"atoms": "Si2–F4", "group": "F", "length_ang": 1.621, "bond_order": 0.6, "charge": -0.59, "hydrogen_bonds_accepted": 0, "angle_from_the_leaving_atom": 104}, {"atoms": "Si2–F8", "group": "F", "length_ang": 2.38, "bond_order": 0.14, "charge": -0.58, "hydrogen_bonds_accepted": 2, "angle_from_the_leaving_atom": 82}]}, {"point": "intermediate 1", "what": "an adduct", "molecules": "Si₃H₆NF₄⁻ + Cl⁻ + 2 H₃O⁺ + H₂O", "free_energy_at_25_C_kJ_per_mol": {"ωB97M-V": 24.9, "PBE0-D3(BJ)": 35.3, "r²SCAN-D4": 28.8, "LC-ωPBE-D3(BJ)": 34.9, "ωB97M-V in C-PCM": 50.2}, "energy_without_thermal_terms_by_ωB97M-V_kJ_per_mol": -58.2, "centre": "Si2", "centre's_charge": 1.99, "centre's_neighbours": [{"atoms": "Si2–N5", "group": "N(Si)(Si), which leaves", "length_ang": 1.724, "bond_order": 0.77, "charge": -1.33, "hydrogen_bonds_accepted": 0}, {"atoms": "Si2–F1", "group": "F", "length_ang": 1.642, "bond_order": 0.59, "charge": -0.58, "hydrogen_bonds_accepted": 1, "angle_from_the_leaving_atom": 123}, {"atoms": "Si2–F3", "group": "F", "length_ang": 1.683, "bond_order": 0.52, "charge": -0.62, "hydrogen_bonds_accepted": 0, "angle_from_the_leaving_atom": 94}, {"atoms": "Si2–F4", "group": "F", "length_ang": 1.656, "bond_order": 0.57, "charge": -0.57, "hydrogen_bonds_accepted": 1, "angle_from_the_leaving_atom": 123}, {"atoms": "Si2–F8", "group": "F", "length_ang": 1.742, "bond_order": 0.46, "charge": -0.58, "hydrogen_bonds_accepted": 1, "angle_from_the_leaving_atom": 91}]}, {"point": "saddle 2", "what": "Between the two ends of its descents, H25 moves from O12 to N5.", "unstable_mode_per_cm": "1037i", "that_mode_mostly_changes": ["N5–H25", "O12–H25"], "free_energy_at_25_C_kJ_per_mol": {"ωB97M-V": 34.3, "PBE0-D3(BJ)": 38.8, "r²SCAN-D4": 31.4, "LC-ωPBE-D3(BJ)": 37.4, "ωB97M-V in C-PCM": 49.4}, "energy_without_thermal_terms_by_ωB97M-V_kJ_per_mol": -38.8, "centre": "Si2", "centre's_charge": 2.02, "centre's_neighbours": [{"atoms": "Si2–N5", "group": "N(Si)(Si), which leaves", "length_ang": 1.8, "bond_order": 0.62, "charge": -1.23, "hydrogen_bonds_accepted": 1}, {"atoms": "Si2–F1", "group": "F", "length_ang": 1.622, "bond_order": 0.62, "charge": -0.58, "hydrogen_bonds_accepted": 0, "angle_from_the_leaving_atom": 121}, {"atoms": "Si2–F3", "group": "F", "length_ang": 1.676, "bond_order": 0.53, "charge": -0.61, "hydrogen_bonds_accepted": 0, "angle_from_the_leaving_atom": 92}, {"atoms": "Si2–F4", "group": "F", "length_ang": 1.627, "bond_order": 0.61, "charge": -0.58, "hydrogen_bonds_accepted": 0, "angle_from_the_leaving_atom": 120}, {"atoms": "Si2–F8", "group": "F", "length_ang": 1.725, "bond_order": 0.47, "charge": -0.59, "hydrogen_bonds_accepted": 1, "angle_from_the_leaving_atom": 89}], "other_changing_bonds": [{"atoms": "N5–H25", "length_ang": 1.305, "bond_order": 0.42}, {"atoms": "O12–H25", "length_ang": 1.232, "bond_order": 0.41}]}, {"point": "intermediate 2", "what": "an adduct", "molecules": "Si₃H₇NF₄ + Cl⁻ + H₃O⁺ + 2 H₂O", "free_energy_at_25_C_kJ_per_mol": {"ωB97M-V": -2.9, "PBE0-D3(BJ)": 4.9, "r²SCAN-D4": 0.0, "LC-ωPBE-D3(BJ)": 0.9, "ωB97M-V in C-PCM": 8.0}, "energy_without_thermal_terms_by_ωB97M-V_kJ_per_mol": -79.2, "centre": "Si2", "centre's_charge": 2.05, "centre's_neighbours": [{"atoms": "Si2–N5", "group": "NH(Si)(Si), which leaves", "length_ang": 1.944, "bond_order": 0.47, "charge": -1.11, "hydrogen_bonds_accepted": 0}, {"atoms": "Si2–F1", "group": "F", "length_ang": 1.634, "bond_order": 0.58, "charge": -0.57, "hydrogen_bonds_accepted": 1, "angle_from_the_leaving_atom": 88}, {"atoms": "Si2–F3", "group": "F", "length_ang": 1.62, "bond_order": 0.61, "charge": -0.58, "hydrogen_bonds_accepted": 0, "angle_from_the_leaving_atom": 88}, {"atoms": "Si2–F4", "group": "F", "length_ang": 1.622, "bond_order": 0.6, "charge": -0.58, "hydrogen_bonds_accepted": 0, "angle_from_the_leaving_atom": 88}, {"atoms": "Si2–F8", "group": "F", "length_ang": 1.651, "bond_order": 0.59, "charge": -0.61, "hydrogen_bonds_accepted": 0, "angle_from_the_leaving_atom": 179}]}, {"point": "saddle 3", "what": "Between the two ends of its descents, Si2–O11 forms and H20 moves from O10 to O12.", "unstable_mode_per_cm": "71i", "that_mode_mostly_changes": ["Si2–O11"], "free_energy_at_25_C_kJ_per_mol": {"ωB97M-V": 6.0, "PBE0-D3(BJ)": 18.6, "r²SCAN-D4": 9.7, "LC-ωPBE-D3(BJ)": 12.0, "ωB97M-V in C-PCM": 12.9}, "energy_without_thermal_terms_by_ωB97M-V_kJ_per_mol": -70.7, "centre": "Si2", "centre's_charge": 2.03, "centre's_neighbours": [{"atoms": "Si2–N5", "group": "NH(Si)(Si), which leaves", "length_ang": 1.954, "bond_order": 0.47, "charge": -1.11, "hydrogen_bonds_accepted": 0}, {"atoms": "Si2–F1", "group": "F", "length_ang": 1.628, "bond_order": 0.6, "charge": -0.59, "hydrogen_bonds_accepted": 0, "angle_from_the_leaving_atom": 86}, {"atoms": "Si2–F3", "group": "F", "length_ang": 1.633, "bond_order": 0.58, "charge": -0.58, "hydrogen_bonds_accepted": 0, "angle_from_the_leaving_atom": 87}, {"atoms": "Si2–F4", "group": "F", "length_ang": 1.621, "bond_order": 0.59, "charge": -0.59, "hydrogen_bonds_accepted": 0, "angle_from_the_leaving_atom": 91}, {"atoms": "Si2–F8", "group": "F", "length_ang": 1.653, "bond_order": 0.58, "charge": -0.61, "hydrogen_bonds_accepted": 0, "angle_from_the_leaving_atom": 173}, {"atoms": "Si2–O11", "group": "OH₂", "length_ang": 3.012, "bond_order": 0.05, "charge": -0.7, "hydrogen_bonds_accepted": 1, "angle_from_the_leaving_atom": 85}], "other_changing_bonds": [{"atoms": "O10–H20", "length_ang": 1.055, "bond_order": 0.6}, {"atoms": "O12–H20", "length_ang": 1.458, "bond_order": 0.23}]}, {"point": "intermediate 3", "what": "an adduct", "molecules": "Si₃H₉NOF₄ + Cl⁻ + H₃O⁺ + H₂O", "free_energy_at_25_C_kJ_per_mol": {"ωB97M-V": -18.7, "PBE0-D3(BJ)": -1.2, "r²SCAN-D4": -10.1, "LC-ωPBE-D3(BJ)": -14.0, "ωB97M-V in C-PCM": -1.8}, "energy_without_thermal_terms_by_ωB97M-V_kJ_per_mol": -105.8, "centre": "Si2", "centre's_charge": 1.97, "centre's_neighbours": [{"atoms": "Si2–N5", "group": "NH(Si)(Si), which leaves", "length_ang": 2.002, "bond_order": 0.42, "charge": -1.1, "hydrogen_bonds_accepted": 0}, {"atoms": "Si2–F1", "group": "F", "length_ang": 1.683, "bond_order": 0.51, "charge": -0.62, "hydrogen_bonds_accepted": 0, "angle_from_the_leaving_atom": 88}, {"atoms": "Si2–F3", "group": "F", "length_ang": 1.674, "bond_order": 0.53, "charge": -0.62, "hydrogen_bonds_accepted": 0, "angle_from_the_leaving_atom": 88}, {"atoms": "Si2–F4", "group": "F", "length_ang": 1.667, "bond_order": 0.55, "charge": -0.63, "hydrogen_bonds_accepted": 0, "angle_from_the_leaving_atom": 178}, {"atoms": "Si2–F8", "group": "F", "length_ang": 1.671, "bond_order": 0.53, "charge": -0.63, "hydrogen_bonds_accepted": 0, "angle_from_the_leaving_atom": 87}, {"atoms": "Si2–O12", "group": "OH₂", "length_ang": 1.881, "bond_order": 0.41, "charge": -0.69, "hydrogen_bonds_accepted": 0, "angle_from_the_leaving_atom": 89}]}, {"point": "saddle 4", "what": "Between the two ends of its descents, Si2–N5 breaks.", "unstable_mode_per_cm": "45i", "that_mode_mostly_changes": ["Si2–N5"], "free_energy_at_25_C_kJ_per_mol": {"ωB97M-V": -5.7, "PBE0-D3(BJ)": 7.3, "r²SCAN-D4": -2.0, "LC-ωPBE-D3(BJ)": 2.7, "ωB97M-V in C-PCM": 7.8}, "energy_without_thermal_terms_by_ωB97M-V_kJ_per_mol": -75.1, "centre": "Si2", "centre's_charge": 2.08, "centre's_neighbours": [{"atoms": "Si2–N5", "group": "NH(Si)(Si), which leaves", "length_ang": 3.467, "bond_order": 0, "charge": -1.19, "hydrogen_bonds_accepted": 0}, {"atoms": "Si2–F1", "group": "F", "length_ang": 1.612, "bond_order": 0.62, "charge": -0.59, "hydrogen_bonds_accepted": 0, "angle_from_the_leaving_atom": 168}, {"atoms": "Si2–F3", "group": "F", "length_ang": 1.653, "bond_order": 0.58, "charge": -0.61, "hydrogen_bonds_accepted": 0, "angle_from_the_leaving_atom": 96}, {"atoms": "Si2–F4", "group": "F", "length_ang": 1.621, "bond_order": 0.61, "charge": -0.58, "hydrogen_bonds_accepted": 0, "angle_from_the_leaving_atom": 67}, {"atoms": "Si2–F8", "group": "F", "length_ang": 1.62, "bond_order": 0.61, "charge": -0.59, "hydrogen_bonds_accepted": 0, "angle_from_the_leaving_atom": 67}, {"atoms": "Si2–O11", "group": "OH₂", "length_ang": 1.842, "bond_order": 0.44, "charge": -0.7, "hydrogen_bonds_accepted": 0, "angle_from_the_leaving_atom": 78}], "other_imaginary_modes_counted_as_real_per_cm": ["12i"]}, {"point": "the products' complex", "molecules": "SiH₄O₂F₄ + Si₂H₈N⁺ + Cl⁻ + H₂O", "free_energy_at_25_C_kJ_per_mol": {"ωB97M-V": -51.9, "PBE0-D3(BJ)": -31.0, "r²SCAN-D4": -43.9, "LC-ωPBE-D3(BJ)": -43.9, "ωB97M-V in C-PCM": -49.6}, "energy_without_thermal_terms_by_ωB97M-V_kJ_per_mol": -133.0, "centre": "Si2", "centre's_charge": 2.0, "centre's_neighbours": [{"atoms": "Si2–N5", "group": "NH₂(Si)(Si), which leaves", "length_ang": 3.707, "bond_order": 0, "charge": -0.94, "hydrogen_bonds_accepted": 0}, {"atoms": "Si2–F1", "group": "F", "length_ang": 1.677, "bond_order": 0.52, "charge": -0.62, "hydrogen_bonds_accepted": 0}, {"atoms": "Si2–F3", "group": "F", "length_ang": 1.662, "bond_order": 0.54, "charge": -0.63, "hydrogen_bonds_accepted": 0}, {"atoms": "Si2–F4", "group": "F", "length_ang": 1.685, "bond_order": 0.52, "charge": -0.61, "hydrogen_bonds_accepted": 1}, {"atoms": "Si2–F8", "group": "F", "length_ang": 1.659, "bond_order": 0.56, "charge": -0.62, "hydrogen_bonds_accepted": 0}, {"atoms": "Si2–O10", "group": "OH₂", "length_ang": 1.88, "bond_order": 0.41, "charge": -0.69, "hydrogen_bonds_accepted": 0}, {"atoms": "Si2–O11", "group": "OH₂", "length_ang": 1.869, "bond_order": 0.41, "charge": -0.68, "hydrogen_bonds_accepted": 0}]}], "barrier": {"at_25_C_kJ_per_mol": {"ωB97M-V": 40.2, "PBE0-D3(BJ)": 49.0, "r²SCAN-D4": 41.0, "LC-ωPBE-D3(BJ)": 45.9, "ωB97M-V in C-PCM": 54.0}, "range_over_the_methods_kJ_per_mol": 13.8, "that_range_as_percent_of_ωB97M-V's_barrier": 34, "by_ωB97M-V_it_runs": "from the separate reactants to saddle 1", "its_parts_by_ωB97M-V_kJ_per_mol": {"energy_in_a_vacuum": -26.2, "the_continuum": -3.8, "zero_point_energy": 14.2, "thermal_enthalpy": 0.5, "minus_T_times_entropy": 55.5}, "the_same_rise_by_the_structures'_B3LYP-D4_kJ_per_mol": 45.6}, "rates": [{"celsius": 25, "barrier_by_ωB97M-V_kJ_per_mol": 40.2, "log10_of_the_rate_per_second_with_1_mol_per_L_of_etchant_with_its_parts_together": {"ωB97M-V": 5.8, "PBE0-D3(BJ)": 4.2, "r²SCAN-D4": 5.6, "LC-ωPBE-D3(BJ)": 4.8, "ωB97M-V in C-PCM": 3.3}}, {"celsius": 80, "barrier_by_ωB97M-V_kJ_per_mol": 50.7, "log10_of_the_rate_per_second_with_1_mol_per_L_of_etchant_with_its_parts_together": {"ωB97M-V": 5.4, "PBE0-D3(BJ)": 4.1, "r²SCAN-D4": 5.2, "LC-ωPBE-D3(BJ)": 4.5, "ωB97M-V in C-PCM": 3.3}}], "net_reaction": {"about": "That bond's reaction with the neutral reagent, between separate molecules in the continuum with no explicit water, each at 1 mol/L but for water, which is pure. Against eight measured equilibria, ωB97M-V's net reactions are 28 kJ/mol (109%) too favourable for the four in which HF replaces a borate's OH, and 6 (47%) off on average for the rest. Against the NBS tables (Wagman et al., J. Phys. Chem. Ref. Data 11, Suppl. 2, 1982), ωB97M-V in SMD hydrates a lone HF 14 kJ/mol (43%) too weakly, and a water 4 kJ/mol (16%) too strongly, which by itself makes the side with HF too high.", "smiles": "F + F[Si](F)(F)N([SiH3])[SiH3] >> F[Si](F)(F)F + [SiH3]N[SiH3]", "free_energy_at_25_C_kJ_per_mol": {"ωB97M-V": -50.0, "PBE0-D3(BJ)": -47.3, "r²SCAN-D4": -57.0, "LC-ωPBE-D3(BJ)": -43.2, "CCSD(T)": -53.4, "ωB97M-V in C-PCM": -51.4}, "energy_without_thermal_terms_by_ωB97M-V_kJ_per_mol": -40.1}, "other_saddles_or_held_points": {"about": "These are the structures' own B3LYP-D4 energies, with no thermal terms, above the reactants' complex. None is on the paths above.", "list": [{"between": ["intermediate 3", "an adduct"], "is_a_saddle": true, "energy_kJ_per_mol": -31.6, "changing_bonds_ang": ["O–H 1.19", "O–H 1.23"]}, {"between": ["the products' complex", "an adduct"], "is_a_saddle": true, "energy_kJ_per_mol": -11.6, "changing_bonds_ang": ["Si–N 3.25"]}]}, "starts_in_the_search": 9873, "series": ["Si–N(SiH₃)₂, with NH₂ or F on the centre, in which what changes is the number of F groups on the centre", "SiF₃ bound to N, in which what changes is the group that leaves", "SiF₃ bound to SiH₃ through a bridge, in which what changes is the bridge", "SiF₃–N(SiH₃)₂ with each etchant"], "structures_ang": {"the separate cluster": ["F -1.927 -1.935 0.408", "Si -1.650 -0.385 0.175", "F -2.467 0.034 -1.125", "F -2.358 0.335 1.406", "N -0.030 0.000 -0.006", "Si 1.137 -0.373 1.275", "Si 0.601 0.782 -1.466", "H 1.771 0.876 1.752", "H 2.174 -1.291 0.753", "H 0.373 -1.018 2.368", "H 2.046 0.982 -1.212", "H 0.401 -0.089 -2.646", "H -0.073 2.082 -1.682"], "the reactants' complex": ["F -0.877 -0.472 1.501", "Si -1.111 -1.561 0.363", "F -2.564 -1.309 -0.228", "F -1.218 -2.929 1.183", "N 0.091 -1.681 -0.800", "Si 0.031 -0.980 -2.425", "Si 1.551 -2.640 -0.479", "F -1.281 1.196 -0.830", "Cl -0.555 3.591 2.463", "O -2.702 2.155 0.797", "O 0.844 2.149 0.290", "O 2.290 0.291 1.229", "H 0.728 -1.958 -3.297", "H -1.368 -0.823 -2.865", "H 0.766 0.301 -2.487", "H 2.700 -1.943 -1.097", "H 1.415 -3.987 -1.081", "H 1.722 -2.759 0.985", "H 0.414 2.659 1.064", "H -1.972 1.631 -0.113", "H -2.092 2.675 1.394", "H -3.317 2.801 0.410", "H 0.088 1.736 -0.225", "H 1.427 1.388 0.688", "H 3.128 0.629 1.586", "H 1.861 -0.160 1.974"], "saddle 1": ["F -0.987 -0.421 1.578", "Si -1.038 -1.453 0.357", "F -2.483 -1.459 -0.317", "F -1.100 -2.834 1.203", "N 0.305 -1.644 -0.644", "Si 0.431 -0.983 -2.273", "Si 1.654 -2.647 -0.107", "F -1.114 0.662 -0.730", "Cl -1.222 3.990 1.715", "O -2.872 2.031 0.216", "O 0.657 2.157 0.239", "O 2.142 0.820 1.819", "H 1.108 0.331 -2.310", "H 1.291 -1.949 -3.008", "H -0.886 -0.934 -2.938", "H 2.887 -2.102 -0.722", "H 1.485 -4.060 -0.522", "H 1.756 -2.568 1.368", "H -0.009 1.522 -0.202", "H -2.144 1.409 -0.247", "H -2.371 2.756 0.740", "H -3.398 2.474 -0.477", "H 1.251 1.606 0.880", "H 0.106 2.806 0.785", "H 1.663 0.086 2.239", "H 2.889 0.405 1.357"], "intermediate 1": ["F -0.566 -1.153 -1.113", "Si 0.535 0.040 -0.864", "F 1.638 -0.767 -1.846", "F 1.516 -0.237 0.441", "N 0.587 1.486 -1.801", "Si 1.473 1.479 -3.318", "Si -0.247 2.931 -1.254", "F -0.594 0.762 0.249", "Cl -0.260 -0.549 4.528", "O 0.947 -2.102 2.318", "O -1.251 -2.759 1.112", "O -1.953 -0.442 2.089", "H 1.000 0.413 -4.232", "H 1.223 2.781 -3.982", "H 2.937 1.345 -3.125", "H -1.722 2.779 -1.261", "H 0.196 3.355 0.095", "H 0.096 4.021 -2.200", "H -1.425 -0.401 2.964", "H 0.126 -2.493 1.854", "H 0.598 -1.582 3.133", "H 1.313 -1.432 1.689", "H -1.147 -2.581 0.158", "H -1.700 -3.617 1.200", "H -1.857 -1.392 1.748", "H -1.461 0.117 1.417"], "saddle 2": ["F 2.588 2.033 0.664", "Si 1.595 1.032 -0.138", "F 1.821 1.904 -1.551", "F 2.214 -0.300 -0.838", "N -0.184 1.308 -0.173", "Si -0.854 2.141 -1.632", "Si -0.855 1.928 1.393", "F 1.394 0.130 1.319", "Cl -2.017 -2.427 2.126", "O 0.831 -2.434 1.419", "O 0.626 -2.662 -1.148", "O -1.363 -0.913 -0.474", "H -0.467 1.385 -2.838", "H -2.323 2.075 -1.465", "H -0.424 3.552 -1.673", "H -1.406 0.792 2.155", "H -1.925 2.882 1.029", "H 0.211 2.626 2.137", "H -1.666 -1.330 0.382", "H 1.102 -1.476 1.473", "H 0.814 -2.648 0.420", "H -0.150 -2.474 1.735", "H 1.361 -2.176 -1.559", "H 0.559 -3.512 -1.612", "H -0.747 0.135 -0.278", "H -0.736 -1.570 -0.871"], "intermediate 2": ["F -0.066 -1.633 -0.826", "Si 0.928 -1.689 0.469", "F 0.381 -1.229 1.923", "F 2.497 -2.044 0.262", "N 1.373 0.170 0.116", "Si 1.492 0.612 -1.649", "Si 2.808 0.775 1.064", "F 0.541 -3.269 0.752", "Cl -0.925 2.185 0.986", "O -2.831 -0.990 -0.656", "O -2.544 -0.368 1.767", "O -2.637 1.376 -1.493", "H 2.222 -0.478 -2.322", "H 0.133 0.803 -2.176", "H 2.267 1.871 -1.702", "H 2.606 2.224 1.256", "H 2.853 0.055 2.349", "H 4.003 0.507 0.240", "H -2.067 1.753 -0.776", "H -2.767 -0.036 -1.089", "H -2.734 -0.810 0.376", "H -2.017 -1.464 -0.921", "H -2.018 0.465 1.655", "H -1.948 -0.976 2.235", "H 0.559 0.740 0.465", "H -2.108 1.449 -2.304"], "saddle 3": ["F -0.337 -1.097 -0.994", "Si 0.806 -1.623 0.038", "F 1.119 -1.639 1.641", "F 2.106 -2.160 -0.769", "N 1.490 0.207 0.016", "Si 2.275 0.684 -1.556", "Si 2.498 0.696 1.450", "F 0.056 -3.091 0.155", "Cl -0.843 2.343 0.387", "O -3.370 -0.947 -0.118", "O -1.535 -0.446 1.523", "O -2.801 0.977 -1.621", "H 3.700 0.314 -1.440", "H 1.609 -0.020 -2.665", "H 2.118 2.147 -1.677", "H 3.107 1.993 1.075", "H 1.621 0.858 2.621", "H 3.553 -0.317 1.636", "H -3.548 1.570 -1.804", "H -3.193 -0.164 -0.802", "H -2.642 -0.818 0.624", "H -3.190 -1.790 -0.572", "H -1.702 -0.522 2.475", "H -1.364 0.513 1.345", "H 0.647 0.832 0.081", "H -2.180 1.498 -1.050"], "intermediate 3": ["F 1.923 0.916 -0.020", "Si 1.811 -0.731 0.305", "F 2.925 -1.129 -0.880", "F 2.958 -0.625 1.510", "N 0.383 -0.836 -1.094", "Si -0.136 0.766 -1.765", "Si 0.740 -2.045 -2.399", "F 1.454 -2.323 0.668", "Cl -2.220 -1.475 0.811", "O -2.729 1.371 1.412", "O -0.397 2.209 2.018", "O 0.484 -0.289 1.563", "H -1.243 0.460 -2.704", "H -0.637 1.618 -0.676", "H 0.984 1.359 -2.516", "H -0.574 -2.396 -2.986", "H 1.382 -3.249 -1.853", "H 1.570 -1.367 -3.414", "H -0.289 2.552 2.922", "H -0.461 -1.201 -0.607", "H -3.340 1.455 2.169", "H -1.810 1.765 1.683", "H -2.600 0.371 1.215", "H -0.070 2.906 1.423", "H -0.393 -0.755 1.490", "H 0.284 0.673 1.725"], "saddle 4": ["F -2.803 0.895 2.282", "Si -1.721 -0.132 1.673", "F -1.783 -1.202 2.930", "F -0.212 0.313 2.067", "N 0.691 -1.838 -0.141", "Si 2.054 -0.787 0.021", "Si 0.434 -3.383 0.590", "F -2.338 -1.234 0.659", "Cl -1.012 -0.184 -2.595", "O 0.074 3.008 -0.030", "O -1.561 0.922 0.170", "O 0.640 2.233 -2.405", "H 1.656 0.627 -0.152", "H 3.124 -1.067 -0.978", "H 2.635 -0.998 1.370", "H 1.352 -4.441 0.080", "H -0.956 -3.821 0.321", "H 0.663 -3.281 2.053", "H 0.839 2.995 0.571", "H 0.094 -1.622 -0.947", "H 0.446 2.613 -1.466", "H -0.322 3.892 0.055", "H -1.444 0.493 -0.731", "H -0.968 1.728 0.197", "H 0.354 2.888 -3.070", "H 0.065 1.384 -2.523"], "the products' complex": ["F -0.885 0.811 -0.167", "Si 0.145 1.824 -1.018", "F 1.189 2.657 -2.008", "F 1.284 1.727 0.220", "N 0.688 -0.737 1.606", "Si -0.826 -0.270 2.543", "Si 1.990 -1.689 2.469", "F -0.584 3.204 -0.455", "Cl -0.073 -2.421 -0.958", "O -1.095 1.760 -2.430", "O 0.833 0.279 -1.812", "O -2.018 -0.626 -2.839", "H -0.662 -0.938 3.852", "H -0.814 1.194 2.684", "H -1.981 -0.811 1.811", "H 2.388 -0.870 3.630", "H 1.352 -2.958 2.861", "H 3.080 -1.868 1.493", "H 1.745 0.292 -2.147", "H 0.389 -1.299 0.763", "H 1.088 0.130 1.195", "H -1.541 -1.250 -2.248", "H 0.592 -0.652 -1.505", "H -2.954 -0.714 -2.595", "H -1.500 0.836 -2.605", "H -1.832 2.387 -2.338"]}, "run_times": ["search by a learned potential (OrbMol-v2) plus a model of solvation (26 atoms): 680 s on 32 vCPUs (AMD EPYC).", "convergence of saddles, with the descents to their ends, by B3LYP-D4 in C-PCM water, in PySCF, 6 runs (26 atoms): 702 to 1,209 s each on 8 vCPUs (AMD EPYC, Intel Xeon).", "relaxation of the lowest candidates by B3LYP-D4 in C-PCM water, in PySCF, 5 runs (26 atoms): 458 to 686 s each on 8 vCPUs (AMD EPYC, Intel Xeon).", "vibrations by B3LYP-D4 in C-PCM water, in PySCF, 9 runs (26 atoms): 430 to 657 s each on 32 vCPUs (AMD EPYC, Intel Xeon).", "search by a learned potential (OrbMol-v2) plus a model of solvation, 2 runs (13 atoms): 105 to 255 s each on 16 vCPUs (AMD EPYC, Intel Xeon).", "relaxation of the lowest candidates by B3LYP-D4 in C-PCM water, in PySCF, 5 runs (2 to 13 atoms): 12 to 258 s each on 4 vCPUs (AMD EPYC, Intel Xeon).", "vibrations by B3LYP-D4 in C-PCM water, in PySCF (13 atoms): 154 s on 16 vCPUs (Intel Xeon).", "vibrations by B3LYP-D4 in C-PCM water, in PySCF, 4 runs (2 to 13 atoms): 7 to 166 s each on 4 vCPUs (AMD EPYC).", "search by a learned potential (OrbMol-v2) plus a model of solvation, 3 runs (2 to 10 atoms): 11 to 133 s each on 4 vCPUs (AMD EPYC, Intel Xeon).", "def2-TZVPD single points in PySCF, in four functionals in SMD water, and in ωB97M-V also in C-PCM and a vacuum, 14 runs (2 to 26 atoms): 11 to 1,176 s each on 4 vCPUs (AMD EPYC, Intel Xeon)."]}